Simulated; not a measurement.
{"formula": "Sr2RhPt3Zn4", "space_group": "P-4m2", "property": "optical response and colour of a metal", "method": {"name": "r²SCAN", "program": "dft", "known_error": "In our tests on 21 metals, its reflectance near 633 nm missed the measured one by 4 percentage points in the median, but by 19 to 28 in copper, TiN and AuAl₂, and in an earlier test by 38 in VN."}, "notes": ["The spectrum is that of independent particles, without local fields or spin–orbit coupling. The free electrons' damping isn't calculated, but taken as 0.1 eV. The transitions between bands are smeared by 0.1 eV, and their lifetimes, which would smooth peaks and dips, are left out.", "A reflectance is a flat surface's at normal incidence, and the colour is that of its mirror reflection in daylight. They and ε are means over polarisations. The film is free-standing and has that mean ε, and the sunlight is AM1.5G. The sphere is far smaller than the wavelength, and a value for a range is a mean over photon energy.", "The lowest plasmon is taken as the first energy at which ε₁ rises through zero with an ε₂ under 2, or under 5 if that zero is sharp. The strongest peak of energy loss can lie far higher. Over 8 eV ε₁ often grazes zero, so the plasmon can be many eV wide, and another zero could have counted. Its energy hasn't been tested against measurement."], "structure": {"cell": {"a": 4.304, "c": 10.404}, "sites": [["Sr", "2g", 0, 0.5, 0.2402], ["Rh", "1a", 0, 0, 0], ["Pt", "1b", 0.5, 0.5, 0], ["Pt", "2g", 0, 0.5, 0.631], ["Zn", "1c", 0.5, 0.5, 0.5], ["Zn", "1d", 0, 0, 0.5], ["Zn", "2g", 0, 0.5, 0.8737]], "relaxed_in": "r²SCAN", "starting_structure": "a calculated one from the Alexandria database"}, "values": {"unscreened_plasma_energy_of_free_electrons_eV": 3.79, "least_unscreened_plasma_energy_over_polarisations_eV": 2.69, "polarisation_of_plasmon_and_onset": "across c", "lowest_plasmon_eV": 10.58, "interband_onset_eV": null, "reflectance_percent": {"450 nm": 52, "550 nm": 58, "633 nm": 62, "650 nm": 62}, "permittivity_at_633_nm": {"ε1": -7.3, "ε2": 20}, "interband_ε2": {"0.5 eV": 45, "0.75 eV": 35, "1 eV": 36, "1.25 eV": 30, "1.5 eV": 26, "2 eV": 19, "3 eV": 11, "5 eV": 4.6}, "plasmonic_quality_−ε1/ε2_at_633_nm": 0.36, "colour_CIELAB": {"L*": 81, "a*": 1, "b*": 5, "C*": 6}, "sunlight_absorbed_by_an_opaque_piece_percent": 40, "daylight_through_a_10_nm_film_percent": 27, "width_of_hyperbolic_range_eV": 0.0, "absorption_of_a_small_sphere_in_water_um2_per_um3": {"400 to 700 nm": 19, "700 to 1350 nm": 5.0}, "mean_interband_ε2_from_800_to_2500_nm": 34}, "ground_state": {"method": "r²SCAN", "program": "dft", "energy_above_hull_meV_per_atom": 22, "magnetic_order": "none"}, "notes_on_the_results": {"notes": ["The free electrons' plasma energy is 3.79 eV (4.2 across c and 2.7 along c). The plasmon is given for light polarised across c, where the crystal conducts best. That polarisation's ε₁ first rises through zero at 6.47 eV, but with an ε₂ of 2.2 that is too damped to count as a plasmon. With such a loss a zero counts only if its width is under a fifth of its energy, and this one's width is 2.38 eV. The lowest zero that is sharp, or has little loss, is the plasmon at 10.58 eV.", "For light polarised across c, the ε₂ of the transitions between bands is already over 1 at 0.3 eV, the lowest energy that is looked at, so no onset is given. A clear window, in which it stays under 1 just above the plasmon, is looked for only where the plasmon lies under 5 eV.", "At 633 nm, depending on the polarisation, it reflects 60% across c and 66% along c, a contrast of 6 points.", "The absorption of a small sphere of it in water has no strong, clear peak between 0.5 and 5 eV, but rises to 105 μm² per μm³ by 5 eV. The sphere's plasmon needs ε₁ near −3.5 and a small ε₂.", "From 0.62 eV to 1.32 eV, ε₁ is negative for one polarisation and positive for another, and that is the widest of several such stretches. But to count as hyperbolic it has to be larger in size than ε₂ in both, and no such range is 0.05 eV wide. Within that stretch it comes nearest at 0.73 eV, where ε is −7.1 + 36i across c and 8.6 + 42i along c."]}, "run_times": {"this_property": ["r²SCAN single point with independent-particle optics (10 atoms, 294 k-points, 147-point k-mesh for the optics, 157 bands, k·p interpolation between the k-points): 1.9 min on 4 vCPUs (AMD EPYC)."]}}